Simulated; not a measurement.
{"formula": "AcSnF7", "space_group": "P2_1", "property": "Mössbauer parameters", "of": {"nucleus": "119Sn"}, "method": {"name": "r²SCAN", "program": "dft", "known_error": "In our tests its isomer shifts missed 27 measured ones by 0.12 mm/s on average, and its splittings were typically a quarter off, and too large for tin(II)."}, "notes": ["The parameters are for atoms at rest. Velocities are for the γ ray of 23.87 keV. The splitting has the sign of eQVzz, for the excited level's tabulated quadrupole moment Q of −132 mb (Stone, IAEA, INDC(NDS)-0833, 2021).", "The isomer shift is against CaSnO₃ or SnO₂, from the density at the nucleus by a straight line that is fitted to the measured shifts of 27 sites. How well it ranks similar crystals hasn't been tested.", "Spin–orbit coupling is left out, which can move the gradients at and beside Sn. In our tests it moved some heavy elements' by next to nothing, and Bi's in Bi₂Se₃ by over half.", "The remaining notes are on the crystal's structure and ground state.", "The gap of a halide in r²SCAN is typically 25 to 35% too narrow, by our tests."], "structure": {"cell": {"a": 6.508, "b": 5.816, "c": 8.639, "beta": 101.76}, "sites": [["Ac", "2a", 0.1651, 0, 0.188], ["Sn", "2a", 0.3049, 0.0121, 0.7212], ["F", "2a", 0.07, 0.7966, 0.7158], ["F", "2a", 0.0779, 0.6473, 0.0389], ["F", "2a", 0.1101, 0.2754, 0.7059], ["F", "2a", 0.2595, -0.0012, 0.4895], ["F", "2a", 0.3523, 0.0281, 0.954], ["F", "2a", 0.4859, 0.2621, 0.2608], ["F", "2a", 0.4656, 0.7327, 0.2776]], "relaxed_in": "r²SCAN", "starting_structure": "a guess, made by putting other elements into another crystal's structure, and relaxing or resizing it with learned potentials"}, "values": {"sites": {"Sn": {"isomer_shift_mm_per_s": -0.36, "quadrupole_splitting_mm_per_s": -0.09, "Vzz_1e21_V_per_m2": 1.08, "asymmetry": 0.59, "Vzz_axis": "at 61° to its shortest bond (to F)"}}}, "ground_state": {"method": "r²SCAN", "program": "dft", "energy_above_hull_meV_per_atom": 0, "magnetic_order": "none"}, "notes_on_the_results": {"notes": ["By Löwdin's projections, Sn's valence shell holds 0.70 s and 1.17 p electrons, of which the p orbital along the axis of Vzz holds 0.39 electrons, and the two across it 0.39 each on average. These counts move charge from anions to cations, so they compare only between sites with like neighbours, and to about 0.03 electron. In our tests an imbalance of under 0.2 electron followed the gradient poorly. In a few test crystals an s electron was worth about +3.6 mm/s of shift, and a p electron −0.4."]}, "run_times": {"this_property": ["r²SCAN single point with electric field gradients (18 atoms, 120 k-points): 29 s on 16 vCPUs (Intel Xeon).", "r²SCAN single point (18 atoms, 120 k-points): 29 s on 16 vCPUs (Intel Xeon).", "Together these used 15 vCPU-minutes."]}}